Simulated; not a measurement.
{"formula": "OsICl6", "space_group": "C2/m", "property": "Bader charges", "method": {"name": "r²SCAN+rVV10, with Bader's analysis of the density", "program": "our DFT code", "known_error": "In our tests on over 100 crystals, our DFT code's and VASP's mean charges of an element differed by 0.01 e in the median, and by about 0.3 e at most, in perchlorates, where our DFT code's match a calculation with all the electrons."}, "notes": ["A Bader charge is not an oxidation state: in a salt it's usually smaller, and in an alloy it also counts how the atoms share the space.", "Our own script averages the atoms' charges, and gives any maximum of the density on a bond between two like atoms of a non-metal or metalloid to those atoms.", "The values leave out spin–orbit coupling.", "The remaining notes are on the crystal's structure and ground state.", "Without a U, the gap in r²SCAN+rVV10 of a compound with moments on an open d shell can be several times too narrow.", "The magnetic orders were compared without spin–orbit coupling, which is strong on Os, and can change which is lowest.", "r²SCAN+rVV10 can choose the wrong magnetic order, or give one to a crystal that really has none."], "values": {"mean_charges_e": {"Os": 1.67, "I": 0.47, "Cl": -0.36}, "mean_basin_volumes_Å3": {"Os": 13.1, "I": 40.2, "Cl": 28.2}}, "structure": {"cell": {"a": 10.648, "b": 7.783, "c": 6.852, "beta": 128.43}, "sites": [["Os", "2a", 0, 0, 0], ["I", "2d", 0, 0.5, 0.5], ["Cl", "4g", 0, 0.2923, 0], ["Cl", "4i", 0.1496, 0, 0.8666], ["Cl", "4i", 0.2304, 0, 0.424]], "relaxed_in": "r²SCAN+rVV10", "starting_structure": "a calculated one from the Alexandria database"}, "ground_state": {"method": "r²SCAN+rVV10", "program": "our DFT code", "energy_above_hull_meV_per_atom": 28, "magnetic_order": "antiferromagnetic"}, "notes_on_the_results": {"notes": ["The remaining notes are on the crystal's structure and ground state.", "The crystal's relaxation began in space group C2/c with 16 atoms in the primitive cell, and ended within 0.03 Å of the higher symmetry of space group C2/m."]}, "run_times": {"this_property": ["Our DFT code, r²SCAN+rVV10 single point with Bader charges (32 atoms, 48 k-points, spin-polarised): 96 s on 16 vCPUs (Intel Xeon)."]}}